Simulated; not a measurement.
{"material": "amorphous As₃₂Ge₃₂Se₃₆", "nominal_atomic_percent": {"As": 32.0, "Ge": 32.0, "Se": 36.0}, "how_its_cells_were_made": "A learned potential (a NEP) cooled 6 melts of about 100 atoms (starting temperature 1200 K) at 0.7 K/ps, under 0.3 GPa, and another, PET-MAD, annealed them. VASP, in r²SCAN+rVV10 without spin, then relaxed each glass's atoms and volume at 0 K. The melts were cooled under a load, which was chosen to bring six trial glasses near their measured densities. So fast a quench leaves more disorder than a real glass has, and the composition may really crystallise or unmix.", "cells": 6, "density": {"method": "The volume that VASP's r²SCAN+rVV10 gave after the learned potential's quench.", "known_error": "It was about 4% under the measured density in 32 chalcogenide glasses and films.", "g_per_cm3": 4.67}, "thermal_conductivity": {"method": "Calculated by the harmonic theory of Allen and Feldman, in r²SCAN+rVV10 without spin, by our plane-wave PAW DFT code. That relaxed each cell's atoms again at its volume, to 0.003 eV/Å, and found its force constants by perturbation theory, at 300 eV and Γ. They were interpolated to 4×4×4 wavevectors, with the long-ranged forces of the Born charges. Those forces are left out in cell 1, where the filled and empty levels at that k-point, which may be a defect's, lie within 0.5 eV, and the levels there are smeared by 0.05 eV. A mode's diffusivity sums its couplings to the others by the heat flux, and we gave that sum's delta function a Gaussian's standard deviation of 0.44 to 0.46 meV, which is four spacings of the lower half of the modes. The modes have Bose–Einstein statistics, and the structure is frozen at every temperature. Anharmonicity, the long free paths of sound waves, any electrons' heat and a film's interfaces are left out.", "known_error": "It usually reads low, and it failed its check on changes. For about 35 chalcogenide glasses and films at room temperature, it gave a median of about 0.75 of the measured value, and 0.6 to 1.15 for eight in ten. Most bulk selenides read about 0.7, as did Ge₂Sb₂Te₅, the best-measured film, while one laboratory's films and two Te-rich glasses mostly read high. It followed the changes among bulk Ge–Ga–Se glasses, but among like tellurides it did worse than assuming none. Other temperatures are unchecked, and many such glasses soften or crystallise below 600 K.", "numerical_tests": "In tests on about ten chalcogenide cells, another k-point moved the value at 300 K by up to 4%, and the recommended 500 eV by about 1% at most. Leaving out the Born charges' forces lowered it by 2 to 6%. VASP's force constants, with our own sum, gave 7% more in one cell. Twice the atoms moved GeSe₂'s by −1 ± 3%.", "at_300_k_w_per_m_k": 0.184, "its_standard_error_over_the_cells": 0.004, "by_cell_at_300_k_w_per_m_k": {"1": 0.192, "2": 0.187, "3": 0.195, "4": 0.175, "5": 0.174, "6": 0.179}, "thermal_diffusivity_at_300_k_mm2_per_s": 0.126, "by_temperature_w_per_m_k": {"100 K": 0.163, "150 K": 0.175, "200 K": 0.18, "250 K": 0.182, "300 K": 0.184, "400 K": 0.185, "500 K": 0.186, "600 K": 0.186}}, "minimum_thermal_conductivity": {"method": "Cahill and Pohl's formula, for comparison, with the speeds of sound from Voigt's averages of VASP's r²SCAN+rVV10 elastic constants. For those a learned potential proposed how the ions follow a strain.", "known_error": "It reads high. For about 35 chalcogenides, the value at 300 K was a median 1.3 times the measured one, and 1.1 to 2.1 for eight in ten. Such cells' Young's moduli average about 14% under the measured ones, so the speeds are probably a little low.", "longitudinal_and_transverse_speeds_km_per_s": [2.78, 1.56], "at_300_k_w_per_m_k": 0.36, "at_high_temperature_w_per_m_k": 0.37}, "thermodynamics": {"method": "Our harmonic sums over the same r²SCAN+rVV10 modes of our DFT code, at constant volume.", "known_error": "They weren't checked against measurements. They leave out anharmonicity, expansion, the glass transition and the configurational entropy.", "heat_capacity_j_per_g_k": {"100 K": 0.221, "150 K": 0.269, "200 K": 0.292, "250 K": 0.305, "300 K": 0.312, "400 K": 0.319, "500 K": 0.323, "600 K": 0.325}, "vibrational_entropy_at_300_k_j_per_k_and_mole_of_atoms": 38.5, "zero_point_energy_mev_per_atom": 28.3}, "vibrations": {"method": "Our sums over the same harmonic r²SCAN+rVV10 modes and Allen–Feldman diffusivities of our DFT code, with the cells pooled. A participation ratio is 1 where all atoms share a mode's energy equally.", "known_error": "They weren't checked against measurements. In four cells of various glasses, VASP's wavenumbers agreed within about 5 cm⁻¹ (root mean square). So small a cell describes the lowest band poorly, and overstates a localised mode's participation ratio.", "columns": ["per cent of the modes", "their mean diffusivity in mm²/s", "per cent of the conductivity at 300 K", "their mean participation ratio at Γ", "per cent of the infrared intensity at Γ, by the Born charges of cells 2, 3, 4, 5 and 6"], "by_wavenumber_per_cm": {"0 to 20": [1.0, 0.83, 6.9, 0.5, 0.1], "20 to 40": [5.9, 0.376, 18.6, 0.45, 1.4], "40 to 60": [9.0, 0.271, 20.4, 0.47, 2.0], "60 to 80": [10.4, 0.207, 17.9, 0.47, 2.9], "80 to 100": [10.3, 0.156, 13.4, 0.49, 4.3], "100 to 120": [8.5, 0.123, 8.6, 0.46, 4.5], "120 to 140": [5.7, 0.079, 3.7, 0.35, 3.4], "140 to 160": [2.8, 0.031, 0.7, 0.18, 3.2], "160 to 180": [4.8, 0.033, 1.3, 0.17, 7.3], "180 to 200": [5.5, 0.031, 1.4, 0.17, 8.8], "200 to 220": [6.1, 0.024, 1.1, 0.15, 10.8], "220 to 240": [8.3, 0.027, 1.7, 0.18, 14.0], "240 to 260": [9.8, 0.034, 2.5, 0.22, 18.6], "260 to 280": [6.6, 0.029, 1.4, 0.15, 10.1], "280 to 300": [4.3, 0.018, 0.6, 0.1, 6.4], "300 to 320": [1.1, 0.005, 0.0, 0.05, 2.3]}}, "dielectric_response": {"method": "Perturbation theory in r²SCAN+rVV10 by our DFT code, on one shifted k-point, with the ions' part from the harmonic modes at Γ. One soft mode can dominate that part in a cell, so these are medians over cells 2, 3, 4, 5 and 6.", "known_error": "These weren't checked against measurements, and defect levels in a quenched cell's gap can inflate them. In 99 chalcogenide cells the electronic constant was a median 6% above that of a method in VASP, and the static one 9%. In cells 2, 3, 4 and 5, the program warned that the k-points may be too few for this response.", "electronic_dielectric_constant": 11.3, "static_dielectric_constant": 15.3, "mean_born_charges_e": {"As": 0.0, "Ge": 1.92, "Se": -1.7}}, "run_times": ["r²SCAN+rVV10 relaxation, perturbation theory and Allen–Feldman sums in our DFT code (100 atoms): 883 s on 16 vCPUs (AMD EPYC).", "r²SCAN+rVV10 relaxation, perturbation theory with a field and Allen–Feldman sums in our DFT code, 5 runs (100 atoms): 872 to 1,160 s each on 16 vCPUs (AMD EPYC)."]}